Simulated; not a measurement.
{"step": "WF6* → WF5* + F*", "covered_by": "CH3*, 6 in the cell, or 4.8 a nm²", "face": "tetragonal WSi₂(112)", "about": "Part of a network of reactions for the thermal atomic layer deposition of WSi2 on itself. The slab was cut from the crystal at rev-vdW-DF2's lattice (a = 3.226, c = 7.858 Å), and is 8.4 Å thick, with its lowest 57% of atoms held and Si outermost. In rev-vdW-DF2 it had the lowest surface energy of 19 endings of 9 low-index faces that aren't polar, each in its smallest cell, at chemical potentials midway between those of the film's equilibria with its two neighbouring solids. In rev-vdW-DF2's tests of this slab with Cl, CO and an adatom, a finer k-mesh than the energies' moved an energy of adsorption by up to 0.005 eV (0.3%), a wider cell (where the site was the same) by 0.04 eV (2.4%), and more held layers by 0.09 eV (5.5%), where the percentages are of those energies' mean size. Its outer atoms shift off their symmetric places, in patterns that lie within 0.02 eV a cell of one another. The film is taken to be this form of the crystal, though it may grow in another, or be amorphous.", "method": "Plane-wave PAW DFT in our DFT code. rev-vdW-DF2 made the structures and vibrations, from starts that learned potentials proposed, and r²SCAN+rVV10, optB88-vdW and RPBE are single points on those structures. optB88-vdW is close kin to rev-vdW-DF2, so their agreement shows little. RPBE has no dispersion, so it binds large fragments too weakly, to the slab and to each other. A star marks what is adsorbed. Energies are electronic, with no zero-point energy unless they say so. PET-MAD ran with D3 dispersion. The slab is W24Si60, with its lowest 48 atoms held, in a cell of 1.24 nm² by 27.5 Å, with a dipole correction. Its k-mesh is 2×2 shifted for structures and 3×3 for energies, which are extrapolated from a Gaussian smearing of 0.2 eV. Each energy had a search for lower electronic states. rev-vdW-DF2's also tested for a magnet, and the other methods have spin only where it found one. In a bond or a structure the slab's atoms are marked (s) and the layer's (l), and z is from the slab's highest atom under the layer alone. Atoms count as bonded within 1.22 times the sum of their covalent radii plus 0.1 Å, and hollows of different stacking aren't told apart. Wavenumbers are with the slab held still, so by the reduced mass the stretch of a bond to one of its atoms is too low, by up to about half where that atom is much the lighter. The layer is held still too, so the stretch of a heavy atom's bond to one of its light atoms can be several times too low. The layer's copies are spectators, and whatever the equation names is added to them. Every structure has that same count, which stay whole on the slab but are arranged anew, and its energy is taken against the layer alone, as its own search arranged it, which needn't be the lowest way. What is added can squeeze the spectators into the rest of a small cell, which can cost more than on a wide face at this coverage. Only a metal atom that is added, bare or in a complex, may bond to spectators, and not if one of its ligands is their like. Any other bond to one counts as another species, and so as another step. Whether such a layer would form, or last at a process's temperature, isn't tested here. Each reactant and product is at its lowest found, in a cell of its own with the whole layer. But WF6* was sought by landing the free molecule, so a lower form may lie behind a barrier. A path may pass through such a form, and the values still count from the given one.", "the_layer_alone_in_rev-vdW-DF2": {"copies_by_their_bonds": {"C to 1 Si": 6}}, "search": "The learned potential PET-MAD began 18 scans and 40 guesses with the bonds half made, tried tops in 80 further arrangements of the spectators, and refined the lowest. DFT tried 3 of its lowest paths, and a lower one may exist. Moves between sites, of the spectators too, are taken to be faster than the step.", "known_errors": ["Against 15 barriers of small molecules on Ru, Rh, Ir and NiAl, derived from measurements (three are those of functionals that match molecular beams, one of them RPBE), the mean absolute error was 0.41 eV (46% of the mean size) in rev-vdW-DF2, 0.50 (55%) in r²SCAN+rVV10, 0.35 (39%) in optB88-vdW and 0.16 (18%) in RPBE. On average rev-vdW-DF2 put the 7 from the gas 0.56 eV (77%) too low, the 5 splittings on the surface 0.29 eV (31%) too low and the 3 recombinations 0.28 eV (22%) too high. In rev-vdW-DF2, 29 differences between them of over 0.2 eV (0.87 on average) were 58% off, and 86% had the right sign. So rev-vdW-DF2 missed our pass mark (0.2 eV and 25%, with differences under 50% off and 85% right in sign). RPBE met it. Trends between faces are barely tested. No measured case had a halogen, a precursor or a large ligand, or was on Mo or a silicide.", "In all 26 whole reactions that were checked against tabulated enthalpies (of metal halides, carbonyls and RuO₄), all four methods put the way from the gaseous precursor to the film too far uphill, by a mean 1.6 to 1.9 eV a molecule (47% to 57% of the mean size). Their spread doesn't show this error, and how it's shared among the steps is unknown.", "That check is of clean faces. Among spectators only two values were checked, water's binding among O on Ru and CO's barrier to burning among O on Rh (with 0.44 of a layer, against the measured 0.5), and the mean absolute error was 0.18 eV (20% of the mean size) in rev-vdW-DF2, 0.33 (37%) in r²SCAN+rVV10, 0.18 (21%) in optB88-vdW and 0.27 (30%) in RPBE. These are too few for a pass.", "A lower arrangement may exist. A fragment that is no step's reactant has seldom had such a start.", "Of 161 random states and tops on covered faces, a search twice as long from another seed found one lower by over 0.1 eV for 29 (18%), by 1.12 eV at most, and only a higher one for 25. It found one for 1 of the 2 that had none.", "In 14 random cases with no spin in the narrower cells, VASP's r²SCAN+rVV10 gave the saddles' heights over their two ends within 0.008 eV of this program's on average (1.0% of their mean size), and 0.04 eV at worst."], "outcome": "The top is a saddle that was converged on DFT's forces, with a negative curvature along its mode. DFT relaxations from its two sides gave the structures before and after it. Those could stop at 0.05 eV/Å, so either may be a shelf and no true minimum. It's the highest point of a path of several stages, not all of which DFT followed.", "top_above_the_reactants_eV": {"covered": {"rev-vdW-DF2": 1.75, "r²SCAN+rVV10": 1.9, "optB88-vdW": 1.59, "RPBE": 2.67, "range": "1.08 eV, 55% of their mean size (0.31 eV without RPBE)"}, "clean": {"rev-vdW-DF2": 0.08, "r²SCAN+rVV10": 0.08, "optB88-vdW": 0.11, "RPBE": 0.29}}, "top_above_the_free_molecule_eV": {"covered": {"rev-vdW-DF2": 1.27, "r²SCAN+rVV10": 1.37, "optB88-vdW": 0.94, "RPBE": 2.66, "range": "1.72 eV, 110% of their mean size (0.43 eV without RPBE)", "signs": "agree"}, "clean": {"rev-vdW-DF2": -0.89, "r²SCAN+rVV10": -1.36, "optB88-vdW": -1.02, "RPBE": 0.02}}, "rise_of_the_top_from_the_clean_face_eV": {"rev-vdW-DF2": 2.16, "r²SCAN+rVV10": 2.73, "optB88-vdW": 1.96, "RPBE": 2.64, "range": "0.77 eV, 32% of their mean size (0.77 eV without RPBE)", "signs": "agree"}, "rates": {"about": "By transition-state theory, at kT/h over the highest in free energy of the top and the two sides, with no tunnelling, diffusion or count of equivalent paths. Where two fragments meet, a constant is per site, and is to be multiplied by both coverages. The adsorbate's atoms vibrate harmonically on a rigid slab, with imaginary modes and those under 50 cm⁻¹ raised to that, which understates the entropy of what is loosely bound. They leave out the layer's own vibrations and the entropy of its arrangements. The products apart have no energy here, so no rise to them is counted.", "°C": [200, 300, 400], "forward": {"rev-vdW-DF2_zero_point_change_to_the_top_eV": -0.03, "rev-vdW-DF2_prefactor_over_the_top_at_300_°C_per_s": "2.0e+12", "log10_rate_constant_per_s": {"rev-vdW-DF2": [-6.1, -2.9, -0.6], "r²SCAN+rVV10": [-7.6, -4.1, -1.7], "optB88-vdW": [-4.4, -1.5, 0.6], "RPBE": [-15.9, -11.0, -7.5], "range": [11.5, 9.5, 8.1], "range_without_RPBE": [3.2, 2.6, 2.3]}}, "from_the_gas": {"about": "Of an ideal gas that is trapped at every collision, and then either leaves or takes this step, on 15 sites a nm². It assumes a free way to where the path begins, which may be a ready hole in the layer, so the real chance may be orders of magnitude lower.", "collisions_per_site_and_s_at_10_Pa": [4700.0, 4300.0, 3900.0], "log10_chance_per_collision_if_the_way_in_is_free": {"rev-vdW-DF2": [-16.6, -14.0, -12.2], "r²SCAN+rVV10": [-17.7, -14.9, -13.0], "optB88-vdW": [-13.1, -11.2, -9.8], "RPBE": [-31.4, -26.3, -22.7], "range": [18.3, 15.1, 12.9], "range_without_RPBE": [4.6, 3.7, 3.2]}}}, "in_rev-vdW-DF2": {"apart": {"WF6*": "it lies clear of the slab"}, "along_the_path": {"before": {"eV_against_the_top_on_the_structures_mesh": -0.51, "parting_W1–F5_Å": 2.11, "bonded": "W to 1 Si; F to 1 Si (×2)"}, "top": {"eV_against_the_top_on_the_structures_mesh": 0.0, "parting_W1–F5_Å": 2.82, "bonded": "W to 1 Si; F to 1 Si"}, "after": {"eV_against_the_top_on_the_structures_mesh": -0.56, "parting_W1–F5_Å": 3.42, "bonded": "W to 1 Si; F to 1 Si"}}, "at_the_top": {"bonds_to_the_slab_Å": {"W1–Si(s)": [2.67], "F5–Si(s)": [1.78]}, "own_bonds_Å": {"W1–F2": 1.86, "W1–F3": 1.88, "W1–F4": 1.92, "W1–F6": 1.9, "W1–F7": 1.87}, "bader_charge_e": -1.29, "bader_charges_e": {"W1": 2.67, "F2": -0.6, "F3": -0.58, "F4": -0.66, "F5": -0.87, "F6": -0.64, "F7": -0.61}, "work_function_eV": {"the_layer_alone": 4.12, "with_it": 5.0}, "wavenumbers_cm-1": "117i 29 32 54 69 79 86 100 149 171 195 225 277 307 311 393 528 564 622 628 660", "to_the_nearest_spectators_Å": ["F5–H(l) 2.46", "F6–H(l) 2.47", "F7–H(l) 2.48"], "structure_Å": "W1 0.00 0.00 2.69; F2 -1.78 -0.06 3.22; F3 0.92 -0.98 4.01; F4 -0.30 -1.80 2.08; F5 -1.59 1.58 0.98; F6 1.78 0.37 2.13; F7 -0.03 1.77 3.30; Si(s) -0.46 0.51 0.11; H(l) -2.53 3.63 1.95; H(l) 2.84 -1.85 2.32; H(l) 1.40 3.47 2.22"}}, "notes": ["WF6* is bound differently on the clean face (F to 1 Si (×2)), so the two faces' values are of unlike states.", "On the clean face, the saddle's mode hardly changes the reacting W–F distance, so it's mainly another motion, such as a turn, a slide or an approach to the slab.", "The two faces' tops are bound in unlike ways, so their difference includes a change of path."], "run_times": ["a search for a fragment's layers with the learned potential PET-MAD (156 atoms): 7,983 s on 16 vCPUs (AMD EPYC).", "anneals by molecular dynamics, and relaxations with a learned potential, and not DFT (108 atoms): 103 s on one shared H100.", "relaxations with a learned potential, and not DFT (108 atoms): 1 s on one shared H100.", "rev-vdW-DF2 relaxation of a slab in our DFT code, 2 runs (108 atoms): 119 to 131 s each on 16 vCPUs (AMD EPYC, Intel Xeon).", "rev-vdW-DF2 single point on a slab in our DFT code, with a search for lower electronic states, 3 runs (108 atoms): 53 to 310 s each on 16 vCPUs (AMD EPYC, Intel Xeon).", "a search for a fragment's poses with the learned potential PET-MAD (91 atoms): 800 s on 16 vCPUs (AMD EPYC).", "a search for a step's saddles with the learned potential PET-MAD, 2 runs (91 to 115 atoms): 2,045 to 3,942 s each on 16 vCPUs (AMD EPYC).", "a search for a fragment's poses among spectators with the learned potential PET-MAD (115 atoms): 377 s on 16 vCPUs (AMD EPYC).", "rev-vdW-DF2 search for a saddle and its ends in our DFT code, with the learned potential PET-MAD choosing the steps (115 atoms): 3,621 s on 16 vCPUs (AMD EPYC).", "r²SCAN+rVV10 single point on a slab in our DFT code, with a search for lower electronic states, 2 runs (108 to 115 atoms): 231 to 257 s each on 16 vCPUs (AMD EPYC, Intel Xeon).", "optB88-vdW single point on a slab in our DFT code, with a search for lower electronic states, 2 runs (108 to 115 atoms): 39 to 120 s each on 16 vCPUs (AMD EPYC, Intel Xeon).", "RPBE single point on a slab in our DFT code, with a search for lower electronic states, 2 runs (108 to 115 atoms): 44 to 58 s each on 16 vCPUs (Intel Xeon).", "rev-vdW-DF2 single point on a slab in our DFT code, with a search for lower electronic states (115 atoms): 462 s on 32 vCPUs (AMD EPYC).", "rev-vdW-DF2 force constants of an adsorbate by finite differences in our DFT code, 2 runs (115 atoms): 793 to 800 s each on 16 vCPUs (AMD EPYC, Intel Xeon)."]}